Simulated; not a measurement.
{"pair": "Zn–Br", "atomic_numbers": [30, 35], "series": ["Short-range repulsion between Zn and another atom", "Short-range repulsion between Br and another atom"], "about": "The energy of two neutral atoms as they're pushed together, over that of the separate atoms in the same method. It sets how an ion scatters and slows in plasma etching, sputtering and implantation. Each value is that of the lowest electronic state found with the nuclei at rest. A real collision can be too fast to stay in that state, and can eject electrons, and in a solid the neighbours change the last few eV.", "method": "All-electron calculations in PySCF, spin-unrestricted, with scalar relativity (spin-free X2C), Gaussian nuclei, density fitting and no spin–orbit coupling. The basis is Dyall's uncontracted all-electron triple-zeta one, to which we added even-tempered diffuse functions, and d and f functions in its gaps. It has no counterpoise correction. Of the functionals, r²SCAN is the main one, and only ωB97M-V has a term for dispersion.", "search": "At each distance r²SCAN searched the spins and the numbers of filled σ, π, δ and φ orbitals, in the like double-zeta basis, with real orbitals and the symmetry C2v. It moved one electron at a time, tried the neighbouring distances' configurations and orbitals, and tried opposite spins on the two atoms. The other methods ranked up to twelve of its configurations within 2 eV of its lowest, in that basis. Its own lowest few and each of theirs were then run in the triple-zeta basis, where each method gives its lowest. They all start from r²SCAN's orbitals, so they can miss a state that it puts higher or lacks, as where Hartree–Fock would part the two spins further, or slide into another of the same symmetry. No solution's stability was tested, so one may be a saddle point, and too high. For each free atom, up to eight within 2 eV were run in every method. A d-block atom was also run from every high-spin filling of its s and d orbitals, and of their hybrids. Under about 100 eV, Hartree–Fock then made a like search of its own for the pair, and gives the lower of its two results. MP2 and CCSD(T) weren't run on that search's states.", "correlated_methods": "CCSD(T) is unrestricted MP2 in the triple-zeta basis, plus the difference between CCSD(T) and MP2 in the double-zeta one, without its highest empty orbitals. For the pair it's the lowest over the configurations that are lowest in r²SCAN, ωB97M-V or MP2. A run with an amplitude over 0.6 has broken down, and isn't counted, for the pair or for an atom. CCSD(T) also needs the same Hartree–Fock determinant in both bases. So under 100 eV it isn't given where a jump in the difference between their MP2 correlation energies suggests otherwise, as at about 0.2% of points. MP2 and CCSD(T) correlate the outer 19 of the 65 electrons, and are given only at distances where a gap still lies between those and the rest. In MP2 tests of four heavy pairs that freeze shallow shells, that raised the repulsion by up to 4% at 20 to 110 eV, and by up to 16% at a few eV.", "formulas": "ZBL, Kr–C and Molière aren't calculations of this pair. They're the general screened Coulomb formulas that simulators of sputtering and implantation use, with the last two on Firsov's screening length, as in SDTrimSP's manual (Mutzke et al., report IPP 2019-02).", "numerical_checks": "A sample of 89 pairs was searched again, about twice as widely. Atoms with open d shells are the hardest to search, and there is one such atom in 39 of those pairs, and two in 14. Of the sample's 1845 distances, the second search was over 0.05 eV lower at 5 (at worst by 0.08 eV, for Mg–La at 2.2 Å, or 4% of its energy of 2.11 eV), and the first at 4 (at worst by 0.12 eV, for Br–Zr at 2 Å, or 7.1% of its energy of -1.67 eV). At 24 test geometries of 12 pairs, a much finer grid, exact integrals on the same density, and dropping fewer nearly dependent functions each moved r²SCAN's repulsion by at most 0.004 eV, and at most 0.7%.", "lab_check": "This sort of pair hasn't been checked against measurements, which we have only for pairs of noble gases. Pairs of noble gases missed our check against 26 curves of 14 pairs, which were fitted to the scattering of fast beams between 1954 and 1974, and mostly come from one review (Leonas, Sov. Phys. Usp. 15, 266 (1973)). At the middles of those curves, from 0.4 to 78 eV, r²SCAN's closest approach is off by a mean 5.4% (the mark was 5%, the signed mean is +3.7% and the worst 13%), CCSD(T)'s by 5.4% and the ZBL formula's by 9.7%. In its changes between pairs, of a mean 0.61 Å, r²SCAN is off by 21% (the mark was a third), with the right sign in 219 of the 222 over 0.1 Å.", "free_atoms_in_r²SCAN": {"Zn": {"spin": 0, "highest_filled_level_eV": -6.22}, "Br": {"spin": 1, "highest_filled_level_eV": -7.75}}, "energies_eV": [{"distance_Å": 0.25, "r²SCAN": 10657.7, "LDA": 10636.1, "PBE0": 10652.0, "ωB97M-V": 10657.7, "Hartree–Fock": 10660.7, "ZBL": 10856.4, "Kr–C": 10691.6, "Molière": 10711.1}, {"distance_Å": 0.3, "r²SCAN": 6990.3, "LDA": 6973.3, "PBE0": 6985.8, "ωB97M-V": 6990.5, "Hartree–Fock": 6993.9, "ZBL": 7029.5, "Kr–C": 6970.7, "Molière": 7235.4}, {"distance_Å": 0.35, "r²SCAN": 4619.6, "LDA": 4607.3, "PBE0": 4616.4, "ωB97M-V": 4620.2, "Hartree–Fock": 4620.1, "MP2": 4623.0, "CCSD(T)": 4622.3, "ZBL": 4751.6, "Kr–C": 4733.0, "Molière": 5114.7}, {"distance_Å": 0.4, "r²SCAN": 3194.2, "LDA": 3184.5, "PBE0": 3192.0, "ωB97M-V": 3195.2, "Hartree–Fock": 3194.8, "MP2": 3197.6, "CCSD(T)": 3196.7, "ZBL": 3321.7, "Kr–C": 3314.9, "Molière": 3732.9}, {"distance_Å": 0.45, "r²SCAN": 2295.2, "LDA": 2286.3, "PBE0": 2294.7, "ωB97M-V": 2297.6, "Hartree–Fock": 2302.6, "MP2": 2300.7, "CCSD(T)": 2301.2, "ZBL": 2385.6, "Kr–C": 2380.3, "Molière": 2787.7}, {"distance_Å": 0.5, "r²SCAN": 1672.8, "LDA": 1664.7, "PBE0": 1672.1, "ωB97M-V": 1674.6, "Hartree–Fock": 1678.3, "MP2": 1678.2, "CCSD(T)": 1678.0, "ZBL": 1751.6, "Kr–C": 1744.8, "Molière": 2117.6}, {"distance_Å": 0.6, "r²SCAN": 935.7, "LDA": 930.3, "PBE0": 935.0, "ωB97M-V": 936.9, "Hartree–Fock": 937.4, "MP2": 939.6, "CCSD(T)": 939.1, "ZBL": 994.6, "Kr–C": 985.5, "Molière": 1266.5}, {"distance_Å": 0.7, "r²SCAN": 542.6, "LDA": 538.3, "PBE0": 542.8, "ωB97M-V": 544.0, "Hartree–Fock": 546.2, "MP2": 545.3, "CCSD(T)": 545.6, "ZBL": 595.1, "Kr–C": 586.3, "Molière": 782.7}, {"distance_Å": 0.8, "r²SCAN": 304.8, "LDA": 302.0, "PBE0": 305.1, "ωB97M-V": 306.0, "Hartree–Fock": 306.4, "MP2": 305.7, "CCSD(T)": 306.0, "ZBL": 370.1, "Kr–C": 362.6, "Molière": 494.7}, {"distance_Å": 0.9, "r²SCAN": 178.4, "LDA": 176.3, "PBE0": 178.8, "ωB97M-V": 179.6, "Hartree–Fock": 179.8, "MP2": 178.7, "CCSD(T)": 179.1, "ZBL": 237.2, "Kr–C": 231.0, "Molière": 317.8}, {"distance_Å": 1.0, "r²SCAN": 108.7, "LDA": 107.1, "PBE0": 109.2, "ωB97M-V": 109.8, "Hartree–Fock": 110.3, "MP2": 108.9, "CCSD(T)": 109.3, "ZBL": 155.8, "Kr–C": 150.5, "Molière": 206.8}, {"distance_Å": 1.1, "r²SCAN": 68.13, "LDA": 66.72, "PBE0": 68.62, "ωB97M-V": 69.09, "Hartree–Fock": 69.9, "MP2": 68.24, "CCSD(T)": 68.75, "ZBL": 104.5, "Kr–C": 99.71, "Molière": 135.9}, {"distance_Å": 1.2, "r²SCAN": 43.16, "LDA": 41.93, "PBE0": 43.63, "ωB97M-V": 44.03, "Hartree–Fock": 45.06, "MP2": 43.26, "CCSD(T)": 43.82, "ZBL": 71.46, "Kr–C": 66.95, "Molière": 90.1}, {"distance_Å": 1.3, "r²SCAN": 27.18, "LDA": 26.11, "PBE0": 27.62, "ωB97M-V": 27.95, "Hartree–Fock": 29.08, "MP2": 27.25, "CCSD(T)": 27.85, "ZBL": 49.67, "Kr–C": 45.42, "Molière": 60.14}, {"distance_Å": 1.4, "r²SCAN": 16.71, "LDA": 15.79, "PBE0": 17.12, "ωB97M-V": 17.4, "Hartree–Fock": 18.51, "MP2": 16.78, "CCSD(T)": 17.36, "ZBL": 35.06, "Kr–C": 31.07, "Molière": 40.38}, {"distance_Å": 1.5, "r²SCAN": 9.807, "LDA": 9.025, "PBE0": 10.18, "ωB97M-V": 10.42, "Hartree–Fock": 11.43, "MP2": 9.868, "CCSD(T)": 10.41, "ZBL": 25.1, "Kr–C": 21.4, "Molière": 27.25}, {"distance_Å": 1.6, "r²SCAN": 5.261, "LDA": 4.611, "PBE0": 5.593, "ωB97M-V": 5.809, "Hartree–Fock": 6.673, "MP2": 5.332, "CCSD(T)": 5.821, "ZBL": 18.21, "Kr–C": 14.82, "Molière": 18.47}, {"distance_Å": 1.8, "r²SCAN": 0.402, "LDA": -0.035, "PBE0": 0.665, "ωB97M-V": 0.845, "Hartree–Fock": 1.405, "MP2": 0.506, "CCSD(T)": 0.879, "ZBL": 9.917, "Kr–C": 7.205, "Molière": 8.586}, {"distance_Å": 2.0, "r²SCAN": -1.477, "LDA": -1.772, "PBE0": -1.269, "ωB97M-V": -1.102, "Hartree–Fock": -0.778, "MP2": -1.334, "CCSD(T)": -1.054, "ZBL": 5.617, "Kr–C": 3.551, "Molière": 4.04}, {"distance_Å": 2.2, "r²SCAN": -2.017, "LDA": -2.23, "PBE0": -1.851, "ωB97M-V": -1.68, "Hartree–Fock": -1.503, "MP2": -1.831, "CCSD(T)": -1.619, "ZBL": 3.284, "Kr–C": 1.769, "Molière": 1.92}], "closest_approach": {"about": "The turning point of a head-on collision with that energy in the centre-of-mass frame, by interpolating each method's energies.", "values": [{"energy_eV": 1, "distance_Å": {"r²SCAN": 1.762, "LDA": 1.735, "PBE0": 1.778, "ωB97M-V": 1.79, "Hartree–Fock": 1.826, "MP2": 1.768, "CCSD(T)": 1.792, "ZBL": 2.676, "Kr–C": 2.366, "Molière": 2.377}, "formulas'_errors_in_%_of_r²SCAN's_distance": {"ZBL": 51.9, "Kr–C": 34.3, "Molière": 34.9}, "of_the_methods_but_Hartree–Fock": {"spread_in_%_of_r²SCAN's_distance": 3.2, "against_ZBL": "all stop the atoms closer together"}}, {"energy_eV": 3, "distance_Å": {"r²SCAN": 1.671, "LDA": 1.651, "PBE0": 1.683, "ωB97M-V": 1.69, "Hartree–Fock": 1.719, "MP2": 1.674, "CCSD(T)": 1.691, "ZBL": 2.235, "Kr–C": 2.048, "Molière": 2.08}, "formulas'_errors_in_%_of_r²SCAN's_distance": {"ZBL": 33.7, "Kr–C": 22.5, "Molière": 24.4}, "of_the_methods_but_Hartree–Fock": {"spread_in_%_of_r²SCAN's_distance": 2.4, "against_ZBL": "all stop the atoms closer together"}}, {"energy_eV": 10, "distance_Å": {"r²SCAN": 1.497, "LDA": 1.483, "PBE0": 1.503, "ωB97M-V": 1.508, "Hartree–Fock": 1.526, "MP2": 1.498, "CCSD(T)": 1.507, "ZBL": 1.797, "Kr–C": 1.709, "Molière": 1.76}, "formulas'_errors_in_%_of_r²SCAN's_distance": {"ZBL": 20.1, "Kr–C": 14.2, "Molière": 17.6}, "of_the_methods_but_Hartree–Fock": {"spread_in_%_of_r²SCAN's_distance": 1.7, "against_ZBL": "all stop the atoms closer together"}}, {"energy_eV": 30, "distance_Å": {"r²SCAN": 1.279, "LDA": 1.271, "PBE0": 1.282, "ωB97M-V": 1.285, "Hartree–Fock": 1.293, "MP2": 1.28, "CCSD(T)": 1.284, "ZBL": 1.446, "Kr–C": 1.409, "Molière": 1.475}, "formulas'_errors_in_%_of_r²SCAN's_distance": {"ZBL": 13.1, "Kr–C": 10.2, "Molière": 15.4}, "of_the_methods_but_Hartree–Fock": {"spread_in_%_of_r²SCAN's_distance": 1.1, "against_ZBL": "all stop the atoms closer together"}}, {"energy_eV": 100, "distance_Å": {"r²SCAN": 1.018, "LDA": 1.014, "PBE0": 1.019, "ωB97M-V": 1.02, "Hartree–Fock": 1.021, "MP2": 1.018, "CCSD(T)": 1.019, "ZBL": 1.111, "Kr–C": 1.099, "Molière": 1.174}, "formulas'_errors_in_%_of_r²SCAN's_distance": {"ZBL": 9.2, "Kr–C": 8.0, "Molière": 15.4}, "of_the_methods_but_Hartree–Fock": {"spread_in_%_of_r²SCAN's_distance": 0.5, "against_ZBL": "all stop the atoms closer together"}}, {"energy_eV": 300, "distance_Å": {"r²SCAN": 0.803, "LDA": 0.801, "PBE0": 0.803, "ωB97M-V": 0.804, "Hartree–Fock": 0.804, "MP2": 0.803, "CCSD(T)": 0.804, "ZBL": 0.846, "Kr–C": 0.841, "Molière": 0.913}, "formulas'_errors_in_%_of_r²SCAN's_distance": {"ZBL": 5.4, "Kr–C": 4.8, "Molière": 13.7}, "of_the_methods_but_Hartree–Fock": {"spread_in_%_of_r²SCAN's_distance": 0.3, "against_ZBL": "all stop the atoms closer together"}}, {"energy_eV": 1000, "distance_Å": {"r²SCAN": 0.588, "LDA": 0.587, "PBE0": 0.588, "ωB97M-V": 0.588, "Hartree–Fock": 0.588, "MP2": 0.589, "CCSD(T)": 0.589, "ZBL": 0.599, "Kr–C": 0.597, "Molière": 0.648}, "formulas'_errors_in_%_of_r²SCAN's_distance": {"ZBL": 1.8, "Kr–C": 1.6, "Molière": 10.2}, "of_the_methods_but_Hartree–Fock": {"spread_in_%_of_r²SCAN's_distance": 0.3, "against_ZBL": "all stop the atoms closer together"}}, {"energy_eV": 3000, "distance_Å": {"r²SCAN": 0.4091, "LDA": 0.4087, "PBE0": 0.409, "ωB97M-V": 0.4092, "Hartree–Fock": 0.4092, "MP2": 0.4093, "CCSD(T)": 0.4093, "ZBL": 0.415, "Kr–C": 0.4147, "Molière": 0.4371}, "formulas'_errors_in_%_of_r²SCAN's_distance": {"ZBL": 1.4, "Kr–C": 1.4, "Molière": 6.8}, "of_the_methods_but_Hartree–Fock": {"spread_in_%_of_r²SCAN's_distance": 0.2, "against_ZBL": "all stop the atoms closer together"}}]}, "momentum_transfer_cross_section": {"about": "The classical scattering integral of 1 − cos θ over the impact area, at that energy in the centre-of-mass frame, by our own quadrature. A calculated curve counts only where it's positive, so the pair's attraction is left out. The nuclear stopping is the energy that the moving atom loses to one at rest, integrated over the impact area, and so is that area times half its loss in a head-on collision. It's for the elements' mean masses, and leaves out electronic stopping.", "values": [{"energy_eV": 100, "area_Å²": {"r²SCAN": 3.79, "LDA": 3.76, "PBE0": 3.8, "ωB97M-V": 3.81, "Hartree–Fock": 3.83, "MP2": 3.79, "CCSD(T)": 3.8, "ZBL": 4.55, "Kr–C": 4.43, "Molière": 4.99}, "formulas'_errors_in_%_of_r²SCAN's_area": {"ZBL": 20.2, "Kr–C": 17.0, "Molière": 31.6}, "nuclear_stopping": {"Zn on Br": {"energy_in_the_laboratory_eV": 182, "eV_Å²": {"r²SCAN": 341.0, "ZBL": 410.0}}, "Br on Zn": {"energy_in_the_laboratory_eV": 222, "eV_Å²": {"r²SCAN": 417.0, "ZBL": 501.0}}}}, {"energy_eV": 300, "area_Å²": {"r²SCAN": 2.38, "LDA": 2.37, "PBE0": 2.38, "ωB97M-V": 2.39, "Hartree–Fock": 2.39, "MP2": 2.38, "CCSD(T)": 2.38, "ZBL": 2.71, "Kr–C": 2.68, "Molière": 3.13}, "formulas'_errors_in_%_of_r²SCAN's_area": {"ZBL": 14.0, "Kr–C": 12.6, "Molière": 31.3}, "nuclear_stopping": {"Zn on Br": {"energy_in_the_laboratory_eV": 545, "eV_Å²": {"r²SCAN": 643.0, "ZBL": 733.0}}, "Br on Zn": {"energy_in_the_laboratory_eV": 667, "eV_Å²": {"r²SCAN": 785.0, "ZBL": 896.0}}}}, {"energy_eV": 1000, "area_Å²": {"r²SCAN": 1.35, "LDA": 1.34, "PBE0": 1.35, "ωB97M-V": 1.35, "Hartree–Fock": 1.35, "MP2": 1.35, "CCSD(T)": 1.35, "ZBL": 1.42, "Kr–C": 1.41, "Molière": 1.67}, "formulas'_errors_in_%_of_r²SCAN's_area": {"ZBL": 5.1, "Kr–C": 4.4, "Molière": 23.9}, "nuclear_stopping": {"Zn on Br": {"energy_in_the_laboratory_eV": 1818, "eV_Å²": {"r²SCAN": 1210.0, "ZBL": 1270.0}}, "Br on Zn": {"energy_in_the_laboratory_eV": 2222, "eV_Å²": {"r²SCAN": 1480.0, "ZBL": 1560.0}}}}, {"energy_eV": 3000, "area_Å²": {"r²SCAN": 0.693, "LDA": 0.691, "PBE0": 0.693, "ωB97M-V": 0.694, "Hartree–Fock": 0.694, "MP2": 0.695, "CCSD(T)": 0.695, "ZBL": 0.711, "Kr–C": 0.71, "Molière": 0.817}, "formulas'_errors_in_%_of_r²SCAN's_area": {"ZBL": 2.6, "Kr–C": 2.4, "Molière": 17.8}, "nuclear_stopping": {"Zn on Br": {"energy_in_the_laboratory_eV": 5455, "eV_Å²": {"r²SCAN": 1870.0, "ZBL": 1920.0}}, "Br on Zn": {"energy_in_the_laboratory_eV": 6666, "eV_Å²": {"r²SCAN": 2290.0, "ZBL": 2350.0}}}}]}, "electronic_states": {"about": "In r²SCAN. The screening is the energy as a share of the bare nuclei's repulsion. The spin is the excess of electrons with one spin over those with the other, or 2S. Where S² is well over S(S + 1), the determinant mixes several spin states, and its spin needn't be the true ground state's. Other methods' spins are given where their lowest configuration's differs. A dipole is positive if the second atom's end is. The next configuration's energy is over the lowest's, and is given only where one that was run lies within 1 eV. It has to differ in its numbers of σ, π, δ or φ electrons, or of doubly filled orbitals.", "values": [{"distance_Å": 0.25, "screening": 0.176, "electrons": "26 σ, 27 π, 12 δ", "spin": 1, "S²": 0.76, "highest_filled_level_eV": -1.72, "dipole_D": 5.54, "spin_in_other_methods": {"Hartree–Fock": 3}, "next_configuration_eV": 0.37, "starts_tried": 12}, {"distance_Å": 0.3, "screening": 0.139, "electrons": "28 σ, 25 π, 12 δ", "spin": 1, "S²": 0.75, "highest_filled_level_eV": -2.32, "dipole_D": 2.73, "starts_tried": 7}, {"distance_Å": 0.35, "screening": 0.107, "electrons": "28 σ, 25 π, 12 δ", "spin": 1, "S²": 0.75, "highest_filled_level_eV": -3.09, "dipole_D": 2.64, "starts_tried": 10}, {"distance_Å": 0.4, "screening": 0.0845, "electrons": "28 σ, 25 π, 12 δ", "spin": 1, "S²": 0.76, "highest_filled_level_eV": -4.35, "dipole_D": 2.39, "next_configuration_eV": 0.72, "starts_tried": 17}, {"distance_Å": 0.45, "screening": 0.0683, "electrons": "27 σ, 28 π, 10 δ", "spin": 3, "S²": 3.76, "highest_filled_level_eV": -4.65, "dipole_D": 3.39, "next_configuration_eV": 0.93, "starts_tried": 20}, {"distance_Å": 0.5, "screening": 0.0553, "electrons": "28 σ, 28 π, 9 δ", "spin": 1, "S²": 0.75, "highest_filled_level_eV": -3.25, "dipole_D": 1.73, "next_configuration_eV": 0.16, "starts_tried": 21}, {"distance_Å": 0.6, "screening": 0.0371, "electrons": "28 σ, 28 π, 9 δ", "spin": 1, "S²": 0.75, "highest_filled_level_eV": -2.22, "dipole_D": 1.32, "next_configuration_eV": 0.27, "starts_tried": 21}, {"distance_Å": 0.7, "screening": 0.0251, "electrons": "29 σ, 28 π, 8 δ", "spin": 1, "S²": 0.76, "highest_filled_level_eV": -2.36, "dipole_D": 0.72, "starts_tried": 10}, {"distance_Å": 0.8, "screening": 0.0161, "electrons": "29 σ, 28 π, 8 δ", "spin": 1, "S²": 0.75, "highest_filled_level_eV": -2.41, "dipole_D": 0.92, "starts_tried": 7}, {"distance_Å": 0.9, "screening": 0.0106, "electrons": "29 σ, 28 π, 8 δ", "spin": 1, "S²": 0.75, "highest_filled_level_eV": -2.77, "dipole_D": 1.38, "starts_tried": 6}, {"distance_Å": 1.0, "screening": 0.00719, "electrons": "29 σ, 28 π, 8 δ", "spin": 1, "S²": 0.75, "highest_filled_level_eV": -3.19, "dipole_D": 1.37, "starts_tried": 6}, {"distance_Å": 1.1, "screening": 0.00496, "electrons": "29 σ, 28 π, 8 δ", "spin": 1, "S²": 0.75, "highest_filled_level_eV": -3.59, "dipole_D": 1.19, "starts_tried": 6}, {"distance_Å": 1.2, "screening": 0.00343, "electrons": "29 σ, 28 π, 8 δ", "spin": 1, "S²": 0.75, "highest_filled_level_eV": -3.94, "dipole_D": 0.99, "starts_tried": 6}, {"distance_Å": 1.3, "screening": 0.00234, "electrons": "29 σ, 28 π, 8 δ", "spin": 1, "S²": 0.75, "highest_filled_level_eV": -4.22, "dipole_D": 0.81, "starts_tried": 6}, {"distance_Å": 1.4, "screening": 0.00155, "electrons": "29 σ, 28 π, 8 δ", "spin": 1, "S²": 0.75, "highest_filled_level_eV": -4.46, "dipole_D": 0.62, "starts_tried": 6}, {"distance_Å": 1.5, "screening": 0.000973, "electrons": "29 σ, 28 π, 8 δ", "spin": 1, "S²": 0.75, "highest_filled_level_eV": -4.67, "dipole_D": 0.42, "starts_tried": 5}, {"distance_Å": 1.6, "screening": 0.000557, "electrons": "29 σ, 28 π, 8 δ", "spin": 1, "S²": 0.75, "highest_filled_level_eV": -4.85, "dipole_D": 0.18, "starts_tried": 5}, {"distance_Å": 1.8, "screening": 4.78e-05, "electrons": "29 σ, 28 π, 8 δ", "spin": 1, "S²": 0.75, "highest_filled_level_eV": -5.2, "dipole_D": -0.42, "starts_tried": 5}, {"distance_Å": 2.0, "screening": -0.000195, "electrons": "29 σ, 28 π, 8 δ", "spin": 1, "S²": 0.75, "highest_filled_level_eV": -5.55, "dipole_D": -1.18, "starts_tried": 5}, {"distance_Å": 2.2, "screening": -0.000293, "electrons": "29 σ, 28 π, 8 δ", "spin": 1, "S²": 0.75, "highest_filled_level_eV": -5.89, "dipole_D": -2.03, "starts_tried": 6}]}, "convergence_with_the_basis": [{"distance_Å": 0.4, "r²SCAN_eV": {"double_zeta": 3241.6, "triple_zeta": 3194.2, "quadruple_zeta": 3190.7}, "triple_over_quadruple_in_%": 0.1}, {"distance_Å": 0.8, "r²SCAN_eV": {"double_zeta": 306.9, "triple_zeta": 304.8, "quadruple_zeta": 304.5}, "triple_over_quadruple_in_%": 0.1}, {"distance_Å": 1.3, "r²SCAN_eV": {"double_zeta": 27.51, "triple_zeta": 27.18, "quadruple_zeta": 27.12}, "triple_over_quadruple_in_%": 0.2}, {"distance_Å": 1.6, "r²SCAN_eV": {"double_zeta": 5.402, "triple_zeta": 5.261, "quadruple_zeta": 5.237}, "triple_over_quadruple_in_%": 0.5}], "against_VASP": {"about": "How close VASP's PAW files can come. These are other runs than those above: r²SCAN without spin and with Fermi smearing of 0.3 eV, for the pair and its atoms, so that both codes treat spin and occupations alike. The values are free energies. VASP had its PBE-made files, a cubic box of 11 Å and the stated cutoff. Its error is against PySCF with all electrons, and includes those of its frozen cores, its overlapping spheres, its cutoff and its box, and that of PySCF's basis. The box's reached 3.5% in tests with Cs, at 3 eV. VASP's error is given as a percentage only where the all-electron repulsion is over 3 eV. A null is a run that didn't converge or finish, as VASP's may not where its spheres overlap far.", "values": [{"distance_Å": 0.9, "all_electrons_eV": 178.7, "VASP_eV": {"Zn and Br at 400 eV": 140.9, "Zn_sv_GW and Br_GW at 900 eV": 133.2}, "error_in_%": {"Zn and Br at 400 eV": -21.2, "Zn_sv_GW and Br_GW at 900 eV": -25.4}}, {"distance_Å": 1.0, "all_electrons_eV": 109.0, "VASP_eV": {"Zn and Br at 400 eV": 93.35, "Zn_sv_GW and Br_GW at 900 eV": 81.06}, "error_in_%": {"Zn and Br at 400 eV": -14.4, "Zn_sv_GW and Br_GW at 900 eV": -25.6}}, {"distance_Å": 1.1, "all_electrons_eV": 68.46, "VASP_eV": {"Zn and Br at 400 eV": 62.76, "Zn_sv_GW and Br_GW at 900 eV": 52.81}, "error_in_%": {"Zn and Br at 400 eV": -8.3, "Zn_sv_GW and Br_GW at 900 eV": -22.9}}, {"distance_Å": 1.2, "all_electrons_eV": 43.53, "VASP_eV": {"Zn and Br at 400 eV": 42.11, "Zn_sv_GW and Br_GW at 900 eV": 36.21}, "error_in_%": {"Zn and Br at 400 eV": -3.3, "Zn_sv_GW and Br_GW at 900 eV": -16.8}}, {"distance_Å": 1.3, "all_electrons_eV": 27.57, "VASP_eV": {"Zn and Br at 400 eV": 27.77, "Zn_sv_GW and Br_GW at 900 eV": 25.0}, "error_in_%": {"Zn and Br at 400 eV": 0.7, "Zn_sv_GW and Br_GW at 900 eV": -9.3}}, {"distance_Å": 1.4, "all_electrons_eV": 17.13, "VASP_eV": {"Zn and Br at 400 eV": 17.73, "Zn_sv_GW and Br_GW at 900 eV": 16.64}, "error_in_%": {"Zn and Br at 400 eV": 3.5, "Zn_sv_GW and Br_GW at 900 eV": -2.9}}, {"distance_Å": 1.5, "all_electrons_eV": 10.23, "VASP_eV": {"Zn and Br at 400 eV": 10.76, "Zn_sv_GW and Br_GW at 900 eV": 10.33}, "error_in_%": {"Zn and Br at 400 eV": 5.1, "Zn_sv_GW and Br_GW at 900 eV": 0.9}}, {"distance_Å": 1.6, "all_electrons_eV": 5.693, "VASP_eV": {"Zn and Br at 400 eV": 6.015, "Zn_sv_GW and Br_GW at 900 eV": 5.803}, "error_in_%": {"Zn and Br at 400 eV": 5.7, "Zn_sv_GW and Br_GW at 900 eV": 1.9}}, {"distance_Å": 1.8, "all_electrons_eV": 0.826, "VASP_eV": {"Zn and Br at 400 eV": 0.896, "Zn_sv_GW and Br_GW at 900 eV": 0.819}}, {"distance_Å": 2.0, "all_electrons_eV": -1.073, "VASP_eV": {"Zn and Br at 400 eV": -1.062, "Zn_sv_GW and Br_GW at 900 eV": -1.086}}, {"distance_Å": 2.2, "all_electrons_eV": -1.643, "VASP_eV": {"Zn and Br at 400 eV": -1.644, "Zn_sv_GW and Br_GW at 900 eV": -1.653}}]}, "run_times": ["a free atom's levels in PySCF, in r²SCAN and then Hartree–Fock, to choose its frozen core, 2 runs (1 atoms): 3 to 5 s each on 16 vCPUs (AMD EPYC).", "all-electron runs of a free atom in PySCF: a search of its configurations in r²SCAN, and then LDA, PBE0, ωB97M-V, Hartree–Fock, MP2 and CCSD(T), 2 runs (1 atoms): 11 to 47 s each on 16 vCPUs (AMD EPYC).", "all-electron runs of the pair at each distance in PySCF: a search of its configurations in r²SCAN, and then LDA, PBE0, ωB97M-V, Hartree–Fock, MP2 and CCSD(T) (2 atoms): 1,618 s on 32 vCPUs (AMD EPYC).", "a search of the pair's configurations, in all-electron Hartree–Fock in PySCF (2 atoms): 248 s on 16 vCPUs (AMD EPYC).", "all-electron r²SCAN single points without spin in PySCF, of the pair and its atoms (2 atoms): 78 s on 16 vCPUs (AMD EPYC)."]}